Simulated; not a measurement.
{"formula": "CaZn2Ge2", "space_group": "P4/nmm", "property": "plasma frequency and Fermi velocity", "method": {"name": "r²SCAN", "program": "The DFT code and BoltzTraP2 26.3.1", "known_error": "In our tests on 28 metals, its plasma frequencies missed the measured ones by 13% in the median and were mostly too high, most of all in the magnets Fe and FeSn, at 1.7 and 2.6 times the measured."}, "notes": ["BoltzTraP2 interpolated the bands from 1672 irreducible k-points. The sums over the Fermi surface are at 300 K, without spin–orbit coupling. The plasma frequency is Drude's, unscreened. All electrons are taken to have one mean free path λ, which isn't calculated. Correlations that make electrons heavier are left out."], "structure": {"origin_choice": 2, "cell": {"a": 4.244, "c": 10.61}, "sites": [["Ca", "2c", 0.25, 0.25, 0.2487], ["Zn", "2a", 0.75, 0.25, 0], ["Zn", "2c", 0.25, 0.25, 0.6357], ["Ge", "2b", 0.75, 0.25, 0.5], ["Ge", "2c", 0.25, 0.25, 0.8631]], "relaxed_in": "r²SCAN", "starting_structure": "a calculated one from the Alexandria database"}, "values": {"plasma_frequency_eV": 5.28, "rms_fermi_velocity_1e5_m_per_s": 10.7, "resistivity_times_mean_free_path_1e-16_ohm_m2": 21.2, "lowest_plasma_frequency_eV": 1.55, "highest_plasma_frequency_eV": 6.37, "resistivity_times_mean_free_path_along_best_axis_1e-16_ohm_m2": 15.0, "resistivity_times_mean_free_path_along_worst_axis_1e-16_ohm_m2": 132}, "ground_state": {"method": "r²SCAN", "program": "dft", "energy_above_hull_meV_per_atom": 17, "magnetic_order": "none"}, "notes_on_the_results": {"notes": ["The plasma frequency is 6.37 eV in the ab plane and 1.55 along c, with a root mean square of 5.28. On their own k-mesh, these sums have 0.18 states per eV and atom at the Fermi level.", "The resistivity times λ is 15.0 × 10⁻¹⁶ Ω m² in the ab plane and 132 along c, with a harmonic mean of 21.2."]}, "run_times": {"this_property": ["r²SCAN single point with band energies (10 atoms, 256 k-points, bands at 50 k-points): 15 s on 4 vCPUs (AMD EPYC).", "r²SCAN single point with band energies, 8 runs (10 atoms, 256 k-points): from 9 s (bands at 115 k-points) to 26 s (bands at 1,672 k-points) on 16 vCPUs (AMD EPYC), summing to 1.9 min.", "BoltzTraP2, band interpolation and Boltzmann transport, 5 runs (10 atoms, 5 bands): from 6 s (50 irreducible k-points) to 24 s (1,672 irreducible k-points) on 4 vCPUs (Intel Xeon), summing to 61 s.", "Together these used 35 vCPU-minutes."]}}